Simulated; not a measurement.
{"formula": "Bi3InSe6", "space_group": "R3m", "property": "effective masses", "method": {"name": "HSE06 with spin–orbit coupling and without phonons, as the bare bands' conductivity masses, averaged over each edge's carriers at 300 K", "program": "dft"}, "notes": ["Coordinates of k are in the reciprocal axes of the conventional cell.", "The remaining notes are on the crystal's structure and ground state.", "The ground state's two gaps alone don't show whether spin–orbit coupling has inverted the bands.", "Without spin–orbit coupling, the gap in r²SCAN+rVV10 of a compound of Pb, Bi or Po can be far wider than the real one, as it is in PbTe and Bi₂Te₃.", "With spin–orbit coupling a gap in r²SCAN+rVV10 is usually too narrow, unless the bands are inverted, so it needn't be nearer the real one than the gap without."], "caution": "Some of these results are doubtful; see the notes after them.", "values": {"electron_mass_mₑ": 0.2, "electron_mass_in_the_lightest_direction_mₑ": 0.15, "electron_mass_in_the_heaviest_direction_mₑ": 0.49, "electron_density_of_states_mass_mₑ": 0.21, "effective_density_of_conduction_states_at_300_K_per_cm3": 2.5e+18, "hole_mass_mₑ": 0.37, "hole_mass_in_the_lightest_direction_mₑ": 0.36, "hole_mass_in_the_heaviest_direction_mₑ": 0.38, "hole_density_of_states_mass_mₑ": 0.35, "effective_density_of_valence_states_at_300_K_per_cm3": 5.3e+18}, "structure": {"cell": {"a": 4.095, "c": 58.088}, "sites": [["Bi", "3a", 0, 0, 0], ["Bi", "3a", 0, 0, 0.1029], ["Bi", "3a", 0, 0, 0.5035], ["In", "3a", 0, 0, 0.6023], ["Se", "3a", 0, 0, 0.1973], ["Se", "3a", 0, 0, 0.2994], ["Se", "3a", 0, 0, 0.409], ["Se", "3a", 0, 0, 0.6937], ["Se", "3a", 0, 0, 0.803], ["Se", "3a", 0, 0, 0.9137]], "relaxed_in": "r²SCAN+rVV10", "starting_structure": "a calculated one from the Materials Project"}, "ground_state": {"method": "r²SCAN+rVV10", "program": "dft", "energy_above_hull_meV_per_atom": 4, "magnetic_order": "none"}, "notes_on_the_results": {"notes": ["Electrons at 300 K, from the DFT code's levels in HSE06, with spin–orbit coupling. The sums are on a k-mesh of 27,744 points, which is filled where there are carriers. HSE06's levels were found at 40 distinct points, and give a gap of 0.30 eV. The electrons lie in one valley at the zone-boundary point k = (0, 0, 1.5).", "Over all their valleys, the conductivity mass is 0.15 mₑ in the ab plane and 0.49 along c, with a harmonic mean of 0.20. The density-of-states mass is 0.21 mₑ, and so the complexity factor is 1.1, which is that mass over the conductivity mass's harmonic mean in all three directions, both unrounded, to the power 3/2. Among the calculated states within 0.1 eV of the edge, the next band lies at least 0.31 eV higher at the same wavevector.", "The sums are corrected by the error that their k-mesh leaves in r²SCAN, which changes the mean mass by 4%.", "The edge itself lies off its valley's centre, 0.02 eV nearer the gap, where the first two levels part. The distance to the next band is taken from their mean.", "The least direct gap is only 0.30 eV. Light masses often go nearly as that gap, and then share HSE06's error in it. Their mean at 300 K can be well above the mass at the edge itself.", "Holes at 300 K, from the DFT code's levels in HSE06, with spin–orbit coupling. The sums are on a k-mesh of 5,400 points, which is filled where there are carriers. HSE06's levels were found at 27 distinct points, and give a gap of 0.31 eV. The holes lie in one valley at the zone-boundary point k = (0, 0, 1.5).", "Over all their valleys, the conductivity mass is 0.38 mₑ in the ab plane and 0.36 along c, with a harmonic mean of 0.37. The density-of-states mass is 0.35 mₑ, and so the complexity factor is 0.9, which is that mass over the conductivity mass's harmonic mean in all three directions, both unrounded, to the power 3/2. Among the calculated states within 0.1 eV of the edge, the next band lies at least 0.34 eV lower at the same wavevector.", "The sums are corrected by the error that their k-mesh leaves in r²SCAN, which changes the mean mass by 6%.", "The edge itself lies off its valley's centre, 0.03 eV nearer the gap, where the first two levels part. The distance to the next band is taken from their mean.", "The least direct gap is only 0.31 eV. Light masses often go nearly as that gap, and then share HSE06's error in it. Their mean at 300 K can be well above the mass at the edge itself."], "on_the_method": {"known_error": "We have no test on so narrow a gap, and in our tests on 15 crystals without moments and with gaps over 1 eV, HSE06's electron masses were typically 10% from the measured ones, while holes' are less sure."}}, "run_times": {"this_property": ["HSE06 single point with band energies (10 atoms, 64 k-points, bands at 4 k-points): 81 s on 16 vCPUs (AMD EPYC).", "r²SCAN single point with band energies, 2 runs (10 atoms, 25 k-points, bands at 76 k-points): 23 s each on 4 vCPUs (AMD EPYC).", "r²SCAN+SOC single point with band energies, 28 runs (10 atoms, 25 k-points): from 10 s (bands at 1 k-point) to 56 s (bands at 45 k-points) on 32 vCPUs, summing to 12 min.", "HSE06+SOC single point with band energies, 12 runs (10 atoms, 25 k-points): from 2.2 min (bands at 3 k-points) to 12 min (bands at 8 k-points) on 32 vCPUs, summing to 49 min.", "Together these used 33 vCPU-hours."]}}